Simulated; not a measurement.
{"formula": "NaBa3PdO6", "space_group": "R-3c", "property": "magnetic ground state among collinear orders", "method": {"name": "r²SCAN", "program": "dft", "known_error": "On oxides and halides that come out as metals without a U in our tests, it told rightly whether a magnet has a net moment or is an antiferromagnet in 25 of 44, and gave moments to 32 of 38 that have no magnetic order. Its competing phases and elements may have used any of our builds. Put on one zero, their energies agreed within 0.13 meV per atom in nine of ten, but about one magnetic run in fifty ended in another state."}, "notes": ["The moments are spins alone, and a site's is that within a sphere whose radius is about 0.4 of its atom's shortest bond.", "Without a U, r²SCAN can turn an insulating oxide or halide with moments into a metal.", "r²SCAN can give a metal moments that are too large, or that the real one lacks, and can choose the wrong order."], "caution": "Some of these results are doubtful; see the notes after them.", "structure": {"cell": {"a": 10.096, "c": 11.913}, "sites": [["Na", "6a", 0, 0, 0.25], ["Ba", "18e", 0.3592, 0, 0.25], ["Pd", "6b", 0, 0, 0], ["O", "36f", 0.018, 0.1695, 0.4001]], "relaxed_in": "r²SCAN", "starting_structure": "a calculated one from the Open Quantum Materials Database"}, "values": {"magnetic_order": "ferromagnetic", "kind_of_order_is_decided_in_this_method": true, "net_moment_μB_per_formula_unit": 1.0, "magnetisation_T": 0.066, "site_moments_μB": {"Pd": 0.27, "O": 0.1}, "spin_polarisation_at_fermi_level_percent": -98, "whole_band_gap_of_the_insulating_spin_eV": 2.39, "list_of_orders": [{"order": "parallel spins", "energy_meV_per_magnetic_atom": 0}, {"order": "spins opposed in half of the Pd–Pd pairs at 5.96 Å, 1/6 at 6.16 Å and 1/3 at 7.05 Å", "energy_meV_per_magnetic_atom": 9.6}, {"order": "spins opposed in all of the Pd–Pd pairs at 5.96 Å, 1/3 at 6.16 Å and 2/3 at 7.05 Å", "energy_meV_per_magnetic_atom": 18.5}, {"order": "spins opposed in half of the Pd–Pd pairs at 5.96 Å, half at 6.16 Å and all at 7.05 Å", "energy_meV_per_magnetic_atom": 22}]}, "ground_state": {"method": "r²SCAN", "program": "dft", "energy_above_hull_meV_per_atom": 0}, "notes_on_the_results": {"notes": ["By their coarse meshes of k-points, the list's energies can be several meV off.", "The polarisation is averaged over about 0.1 eV, and is negative since it favours the minority spin.", "This is the lowest state found from ten collinear starts. The list's distances and energies, per Pd, are from rougher runs with fewer k-points, on the structure relaxed from parallel spins. With the two compared states relaxed and with the full k-points, the best other state of short period (spins opposed in all of the pairs at 5.96 Å, 1/3 at 6.16 Å and 2/3 at 7.05 Å) lies 17.9 meV per Pd higher. An order that turns over less often, as with two layers up and two down, or unevenly, as with one spin in four, lies closer to parallel spins, at +9.9 meV per Pd with the full k-points, but isn't counted as the best other state. The list leaves out further states, from +23 up.", "The Pd ions lie on a symmetry axis and, by a rough count from the net moment, may have their d level partly filled. Uniform strains that split it led to no clearly lower state, but no run started from a Jahn–Teller distortion that alternates from ion to ion. So r²SCAN could have missed a gap that needs such a distortion, or an order of the orbitals or charges.", "The ground state's Fermi level lies about 0.2 eV below a gap of about 2.1 eV, with 2 holes between them for every 22 atoms. It is a half-metal, with its gap in the majority spin."]}}